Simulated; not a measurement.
{"formula": "B", "space_group": "R-3m", "property": "orbital make-up of the electronic states", "method": {"name": "r²SCAN, with Löwdin's projections of the states", "program": "our DFT code", "known_error": "In our tests on 61 crystals, our DFT code and VASP agreed within 0.05 eV on a centre and 1 point on a share nine times in ten, but another choice of orbitals often changes a share by 10 to 60% of itself, and typically moves a centre by 0.1 eV, or by 0.3 for an early metal's d and 0.7 for a metal's p."}, "notes": ["Our DFT code projects the states on free atoms' orbitals, made orthogonal by Löwdin's method, and our own script averages over energy, so counts and shares are approximate.", "A shell's centre is the mean energy of the middle 80% of its filled states, over all its element's atoms, and its marks are the means around their 10% and 90% points. Its count includes its share of the bonds, so a formally empty shell has one too.", "Energies are from the valence-band top, and states are counted down to −17 eV. A shell may have gaps between its marks, so its centre is a mean and needn't be a level. Weight in a distant band can pull a mark far out, and the centre too.", "The shares of the highest filled and the lowest empty state are means over any states that are degenerate with them. Those within 0.3 eV can differ, since a flatter band nearby can outweigh that state.", "The rest of the states lies in shells that aren't named, such as most elements' outer s, or in no orbital, as between the atoms.", "The remaining notes are on the crystal's structure and ground state.", "The gap in r²SCAN is typically 20 to 30% too narrow, by our tests."], "caution": "The crystal's structure or ground state is in some doubt; see the notes after the results.", "structure": {"cell": {"a": 4.899, "c": 12.514}, "sites": [["B", "18h", 0.1185, 0.8815, 0.3914], ["B", "18h", 0.1371, 0.8629, 0.1424]], "relaxed_in": "r²SCAN", "starting_structure": "a measured one from the Crystallography Open Database"}, "values": {"filled_shells": {"B 2p": {"electrons_per_atom": 2.3, "centre_eV": -5.66, "lower_mark_eV": -12.3, "upper_mark_eV": -1.9}}, "shares_within_0.3_eV_of_the_valence_band_top_percent": {"B 2p": 99, "the rest": 1}, "shares_within_0.3_eV_of_the_conduction_band_bottom_percent": {"B 2p": 78, "the rest": 22}, "shares_of_the_highest_filled_state_percent": {"B 2p": 99, "the rest": 1}, "shares_of_the_lowest_empty_state_percent": {"B 2p": 71, "the rest": 29}}, "ground_state": {"method": "r²SCAN", "program": "our DFT code", "energy_above_hull_meV_per_atom": 0, "magnetic_order": "none"}, "notes_on_the_results": {"notes": ["The remaining notes are on the crystal's structure and ground state.", "Learned potentials relaxed some other structures of this formula and put them higher, and DFT didn't calculate them, so one may still be lower."]}, "run_times": {"this_property": ["Our DFT code, r²SCAN single point with density of states (12 atoms, 6×6×6 k-mesh, 14×14×14 k-mesh for the density of states): 6 s on 16 vCPUs (AMD EPYC)."]}}